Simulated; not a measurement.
{"formula": "RbCuCoBr5", "space_group": "C2/c", "property": "relaxed structure and formation energy", "method": {"name": "r²SCAN+U+rVV10 (U = 2.3 eV on Co)", "program": "dft", "known_error": "On oxides and halides with a U in our tests, it missed measured formation enthalpies by 0.03 eV per atom and volumes by 2% on average. Its competing phases and elements may have used any of our builds. Put on one zero, their energies agreed within 0.13 meV per atom in nine of ten, but about one magnetic run in fifty ended in another state."}, "notes": ["A learned potential took the relaxation's first steps, and DFT finished it. No distortion of lower symmetry was looked for, except any that an order of spins or orbitals brings, so the crystal may be unstable against one.", "The hull is built from a list of measured and predicted phases of these elements, in the same method. Most of those were relaxed by a learned potential and then loosely by DFT, which in a few left the potential's cell as it was.", "The energies of the metals with a U, and of O₂, F₂ and Cl₂, each have a shift that is fitted to measured formation enthalpies.", "A label such as Br1 counts that element's sites, in the structure's order.", "The formation energy is relative to bcc Rb, fcc Cu, Co's fitted energy and solid Br₂.", "Our list of phases has no other structure of this formula, so none was compared.", "r²SCAN binds monovalent Cu in halides too weakly against divalent Cu and the metal, by 0.3 to 0.5 eV for each Cu atom in our tests against measurement. So it makes the real CuCl, CuBr and CuI unstable, and halides with less Cu too stable.", "Its gap is called direct or indirect in the zone of the magnetic cell, which is twice as large as the crystal's primitive cell and folds its bands.", "r²SCAN+U+rVV10 can choose the wrong magnetic order, or give one to a crystal that really has none."], "caution": "Some of these results are doubtful; see the notes after them.", "values": {"formation_energy_eV_per_atom": -0.879, "energy_above_hull_meV_per_atom": 45, "band_gap_eV": 0.79, "gap_is_direct": true, "least_direct_gap_eV": 0.79, "density_g_per_cm3": 4.24, "volume_Å3_per_atom": 29.72, "magnetic_order": "antiferromagnetic", "kind_of_order_is_decided_in_this_method": false, "net_moment_μB_per_formula_unit": 0.0, "dimensions_of_bonding": 3, "is_polar": false, "nearest_neighbours_Å": {"Co–Br": 2.4, "Cu–Br": 2.41, "Rb–Br": 3.4}, "neighbours": {"Rb": "9 Br at 3.40 to 3.71 Å", "Cu": "6 Br (2 at 2.41, 2 at 2.45 and 2 at 3.11 Å) [CuBr₆ octahedron, uneven bonds, angles 85 to 95°]", "Co": "4 Br (2 at 2.40 and 2 at 2.43 Å) [CoBr₄ tetrahedron, angles 105 to 113°]", "Br1": "2 Cu at 2.41 Å (139° apart) and 1 Rb at 3.43 Å", "Br2": "1 Co at 2.43 Å, 1 Cu at 2.45 Å (Co–Br–Cu 118°) and 2 Rb at 3.40 and 3.71 Å", "Br3": "1 Co at 2.40 Å, 1 Cu at 3.11 Å and 2 Rb at 3.40 and 3.69 Å"}, "lowest_mixture_of_other_formulas": [{"formula": "RbCuBr3", "space_group": "I4/mcm", "share_of_atoms": 0.625, "formation_energy_eV_per_atom": -1.071, "structure_is_from": "OQMD"}, {"formula": "CoBr2", "space_group": "P-3m1", "share_of_atoms": 0.375, "formation_energy_eV_per_atom": -0.679, "structure_is_from": "the Materials Project"}], "energy_above_that_mixture_meV_per_atom": 45}, "structure": {"cell": {"a": 9.404, "b": 11.867, "c": 9.008, "beta": 108.91}, "sites": [["Rb", "4e", 0, 0.3603, 0.25], ["Cu", "4a", 0, 0, 0], ["Co", "4e", 0, 0.7033, 0.25], ["Br", "4e", 0, 0.0716, 0.25], ["Br", "8f", 0.1215, 0.179, 0.605], ["Br", "8f", 0.1781, 0.4077, 0.9461]], "relaxed_in": "r²SCAN+U+rVV10 (U = 2.3 eV on Co)", "before_relaxation": {"source": "a calculated one from the Alexandria database", "space_group": "C2/c", "cell": {"a": 10.061, "b": 12.284, "c": 8.994, "beta": 105.99}, "sites": [["Rb", "4e", 0, 0.3597, 0.25], ["Cu", "4a", 0, 0, 0], ["Co", "4e", 0, 0.7111, 0.25], ["Br", "4e", 0, 0.075, 0.25], ["Br", "8f", 0.1201, 0.176, 0.6138], ["Br", "8f", 0.156, 0.3991, 0.9307]]}}, "notes_on_the_results": {"notes": ["Through its 6 Br, Cu shares corners with 2 Cu (Cu–Br–Cu 139°) and 4 Co. Through its 4 Br, Co shares corners with 4 Cu. That count leaves out Rb.", "The magnetic order is undecided, since the lowest states are too close to rank with confidence.", "The gap depends on the order: in r²SCAN+U+rVV10 and on the same k-points, another state, with a net moment of 3.0 μB per formula unit, has a gap that is 0.16 eV narrower.", "In its magnetic order, a distortion shifts atoms by up to 0.09 Å, which is averaged out in the structure that is given. Before that averaging, Cu has 6 Br (4 at 2.41 to 2.46 and 2 at 2.99 to 3.22 Å).", "Occupations of the d shells' natural orbitals, out of 1 for each spin, with U = 2.3 eV on Co: Co, majority 1.00 × 4, 0.99 and minority 0.99 × 2, 0.13, 0.12, 0.11.", "The electrons with a U may settle in several states, and this is the lowest that a search found in this cell.", "The crystal has moments on Cu, which has no U, and in our tests on such compounds the gap in r²SCAN+U+rVV10 was typically a third of HSE06's."]}, "run_times": {"relaxation_and_ground_state": ["The learned potential PET-OMat, first guess at the structure, which DFT may not use (16 atoms): 11 s on 4 vCPUs (AMD EPYC).", "r²SCAN+U+rVV10 single point, 3 runs (16 atoms): from 35 s (45 k-points, light settings) to 3.0 min (18 k-points, spin-polarised) on 4 vCPUs (Intel Xeon), summing to 4.4 min.", "r²SCAN+U+rVV10 single point, 29 runs (spin-polarised): from 9 s (32 atoms, 6 k-points, light settings) to 98 s (16 atoms, 216 k-points) on 16 vCPUs, summing to 15 min.", "r²SCAN+U+rVV10 search for the lowest filling of the orbitals, 3 runs (spin-polarised, light settings): from 2.9 min (32 atoms, 4 k-points) to 8.9 min (16 atoms, 9 k-points) on 4 vCPUs (Intel Xeon), summing to 16 min.", "r²SCAN+U+rVV10 relaxation, 6 runs (spin-polarised): from 24 s (16 atoms, 45 k-points, 2 steps) to 2.6 min (16 atoms, 45 k-points, 8 steps) on 16 vCPUs (Intel Xeon), summing to 8.4 min.", "r²SCAN+U+rVV10 single point with band energies, 3 runs (32 atoms, 48 k-points, spin-polarised): from 69 s (bands at 39 k-points) to 4.7 min (bands at 69 k-points) on 16 vCPUs, summing to 8.6 min.", "Together these used 9.8 vCPU-hours."]}}